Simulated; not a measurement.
{"formula": "Li3LaY2Te6", "space_group": "C2/m", "property": "spin–orbit splittings at the band edges", "method": {"name": "r²SCAN with spin–orbit coupling", "program": "dft", "known_error": "In our tests on 11 semiconductors with no atom heavier than tellurium, r²SCAN's split-off energies were typically 5% under the measured ones (in Carrier and Wei, arXiv:cond-mat/0403409), while its gaps are usually too narrow, and its spin splittings have had only one test against measurement (Sakano et al., arXiv:1205.3005)."}, "notes": ["The bands, and so the gap, were made self-consistent with spin–orbit coupling, with no atom moved.", "The crystal has an inversion, which with time reversal keeps every level twofold, so no band's spins are split.", "Coordinates of k are in the reciprocal axes of the conventional cell.", "The remaining notes are on the crystal's structure and ground state.", "The gap in r²SCAN+rVV10 is typically 20 to 30% too narrow, by our tests.", "With spin–orbit coupling a gap in r²SCAN+rVV10 is usually too narrow, so it needn't be nearer the real one than the gap without."], "structure": {"cell": {"a": 7.614, "b": 13.191, "c": 7.471, "beta": 109.82}, "sites": [["Li", "2a", 0, 0, 0], ["Li", "4g", 0, 0.3335, 0], ["La", "2d", 0, 0.5, 0.5], ["Y", "4h", 0, 0.1665, 0.5], ["Te", "4i", 0.2415, 0, 0.7595], ["Te", "8j", 0.2418, 0.1725, 0.2425]], "relaxed_in": "r²SCAN+rVV10", "starting_structure": "a calculated one from the Alexandria database"}, "values": {"r²SCAN_gap_without_the_coupling_eV": 1.33, "r²SCAN_gap_with_the_coupling_eV": 1.1, "valence_top_at": "Γ", "conduction_bottom_at": "zone-boundary point k = (0, 1, 0)", "valence_spin_splitting_meV": 0, "valence_spin_splitting_coefficient_α_eV_Å": 0, "conduction_spin_splitting_meV": 0, "conduction_spin_splitting_coefficient_α_eV_Å": 0}, "ground_state": {"method": "r²SCAN+rVV10", "program": "dft", "energy_above_hull_meV_per_atom": 14, "magnetic_order": "none"}, "notes_on_the_results": {"notes": ["Without the coupling, the valence edge at Γ has three levels within 129 meV. With it, the second pair of levels there lies 87 meV lower than the first, and the third 919 meV lower. The closest fit to one threefold level has a split-off energy of 870 meV. That doesn't count as a value, since without the coupling another level lies 850 meV lower, and the coupling here may be strong enough to mingle the two.", "Without the coupling, the conduction edge isn't a threefold level that lies clear of the other bands, so it gets no split-off energy."]}, "run_times": {"this_property": ["r²SCAN single point, 2 runs (12 atoms): 5 s (3×3×3 k-mesh) and 10 s (5×5×5 k-mesh) on 4 vCPUs (AMD EPYC).", "r²SCAN single point with band energies (12 atoms, 3×3×3 k-mesh, bands at 77 k-points): 6 s on 16 vCPUs (AMD EPYC).", "r²SCAN single point with band energies, 2 runs (12 atoms, 3×3×3 k-mesh): 5 s (bands at 10 k-points) and 8 s (bands at 28 k-points) on 4 vCPUs (AMD EPYC).", "r²SCAN+SOC single point with band energies (12 atoms, 3×3×3 k-mesh, with a search for the band edges over many further k-points): 8 s on 16 vCPUs (AMD EPYC).", "Together these used 5.6 vCPU-minutes."]}}